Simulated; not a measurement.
{"formula": "LaIn2Sb", "space_group": "P4/mmm", "property": "optical response and colour of a metal", "method": {"name": "r²SCAN+rVV10", "program": "dft", "known_error": "In our tests on 21 metals, its reflectance near 633 nm missed the measured one by 4 percentage points in the median, but by 19 to 28 in copper, TiN and AuAl₂, and in an earlier test by 38 in VN."}, "notes": ["The spectrum is that of independent particles, without local fields or spin–orbit coupling. The free electrons' damping isn't calculated, but taken as 0.1 eV. The transitions between bands are smeared by 0.1 eV, and their lifetimes, which would smooth peaks and dips, are left out.", "A reflectance is a flat surface's at normal incidence, and the colour is that of its mirror reflection in daylight. They and ε are means over polarisations. The film is free-standing and has that mean ε, and the sunlight is AM1.5G. The sphere is far smaller than the wavelength, and a value for a range is a mean over photon energy.", "r²SCAN+rVV10 misplaces the f levels of La, so the transitions from or to them are unreliable.", "The lowest plasmon is taken as the first energy at which ε₁ rises through zero with an ε₂ under 2, or under 5 if that zero is sharp. The strongest peak of energy loss can lie far higher. Over 8 eV ε₁ often grazes zero, so the plasmon can be many eV wide, and another zero could have counted. Its energy hasn't been tested against measurement."], "values": {"unscreened_plasma_energy_of_free_electrons_eV": 6.27, "least_unscreened_plasma_energy_over_polarisations_eV": 6.0, "polarisation_of_plasmon_and_onset": "along c", "lowest_plasmon_eV": 12.48, "interband_onset_eV": null, "reflectance_percent": {"450 nm": 57, "550 nm": 64, "633 nm": 73, "650 nm": 73}, "permittivity_at_633_nm": {"ε1": -16, "ε2": 16}, "interband_ε2": {"0.5 eV": 78, "0.75 eV": 54, "1 eV": 42, "1.25 eV": 32, "1.5 eV": 29, "2 eV": 15, "3 eV": 12, "5 eV": 6.2}, "plasmonic_quality_−ε1/ε2_at_633_nm": 0.98, "colour_CIELAB": {"L*": 85, "a*": 4, "b*": 8, "C*": 9}, "sunlight_absorbed_by_an_opaque_piece_percent": 29, "daylight_through_a_10_nm_film_percent": 29, "width_of_hyperbolic_range_eV": 0.0, "absorption_of_a_small_sphere_in_water_um2_per_um3": {"400 to 700 nm": 18, "700 to 1350 nm": 3.2}, "mean_interband_ε2_from_800_to_2500_nm": 44}, "structure": {"cell": {"a": 4.688, "c": 4.95}, "sites": [["La", "1a", 0, 0, 0], ["In", "2e", 0, 0.5, 0.5], ["Sb", "1c", 0.5, 0.5, 0]], "relaxed_in": "r²SCAN+rVV10", "starting_structure": "a calculated one from the Alexandria database"}, "ground_state": {"method": "r²SCAN+rVV10", "program": "dft", "energy_above_hull_meV_per_atom": 70, "magnetic_order": "none"}, "notes_on_the_results": {"notes": ["The free electrons' plasma energy is 6.27 eV (6.0 across c and 6.8 along c). The plasmon is given for light polarised along c, where the crystal conducts best. With the transitions between bands, the lowest plasmon lies at 12.48 eV, where that polarisation's ε₁ rises through zero and ε₂, with the free electrons' part, is 0.45.", "For light polarised along c, the ε₂ of the transitions between bands is already over 1 at 0.3 eV, the lowest energy that is looked at, so no onset is given. A clear window, in which it stays under 1 just above the plasmon, is looked for only where the plasmon lies under 5 eV.", "The absorption of a small sphere of it in water has no strong, clear peak between 0.5 and 5 eV, but rises to 85 μm² per μm³ by 5 eV. The sphere's plasmon needs ε₁ near −3.5 and a small ε₂."]}, "run_times": {"this_property": ["r²SCAN+rVV10 single point with independent-particle optics (4 atoms, 588 k-points, 294-point k-mesh for the optics, 71 bands, k·p interpolation between the k-points): 30 s on 4 vCPUs (AMD EPYC)."]}}